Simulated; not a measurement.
{"formula": "K2AgVS4", "space_group": "Fddd", "property": "an insulator's gap by GW with its levels iterated, and r²SCAN's screening held", "method": {"name": "evGW₀, starting from the crystal as relaxed in r²SCAN+rVV10", "program": "VASP 6.6.1; our DFT code", "as_run": ["evGW₀, by VASP on top of our DFT code's G₀W₀, on the structure that r²SCAN+rVV10 relaxed in our DFT code, without spin–orbit coupling or phonons. The levels in G are iterated, while the orbitals and the screening stay r²SCAN's."], "by_quantity": ["band gap, least direct gap: evGW₀"], "in_general": "The quasiparticle levels are put back into the Green's function until they reproduce themselves, while the orbitals and the screening stay r²SCAN's. That suits s and p semiconductors, and fails where r²SCAN's bands are poor. Spin–orbit coupling and phonons are left out. On nine simple solids it missed measured gaps, with phonons' effect removed, by 0.1 eV on average and 0.4 at worst. Our DFT code calculates the first step and VASP the further cycles. Our own scripts extrapolate the first step in plane waves and k-points, add the cycles' change, and interpolate onto denser bands."}, "notes": ["evGW₀, by VASP on top of our DFT code's G₀W₀, on the structure that r²SCAN+rVV10 relaxed in our DFT code, without spin–orbit coupling or phonons. The levels in G are iterated, while the orbitals and the screening stay r²SCAN's."], "structure": {"origin_choice": 2, "cell": {"a": 5.765, "b": 12.811, "c": 21.943}, "sites": [["K", "16g", 0.125, 0.125, 0.443], ["Ag", "8a", 0.125, 0.125, 0.125], ["V", "8b", 0.125, 0.125, 0.625], ["S", "32h", 0.0787, 0.2733, 0.9332]], "relaxed_in": "r²SCAN+rVV10", "starting_structure": "a measured one from the Crystallography Open Database"}, "values": {"band_gap_by_evGW₀_in_eV": 3.13, "least_direct_gap_by_evGW₀_in_eV": 3.15}, "notes_on_the_results": {"notes": ["Band gap by evGW₀: 3.13 eV, indirect, from a point near k = (0.49, 0, 0) to Γ. The least direct gap is 3.15 eV, at a point near k = (0.49, 0, 0). Other k-points, in another valley or along a flat band, lie so near an edge in energy that whether the gap is direct is too close to tell. Taken at face value, the conduction band is 0.03 eV higher at the zone-boundary point k = (0, 0, 1) than at Γ. Here k is in the reciprocal axes of the conventional cell.", "Between the two edge states r²SCAN gives a gap of 1.54 eV, one step of GW from it gives 2.68 and evGW₀ gives 3.13.", "One step keeps only the share Z of the correction, 0.74 at the top and 0.70 at the bottom, and iterating the levels restores part of the rest.", "Convergence: the first step is our DFT code's, extrapolated in its k-mesh and basis, with a remainder that is fitted to higher cutoffs in small cells. What the cycles add to it is VASP's, on 8 k-points with the screening cut off at 100 eV. The numerical error is about ±0.20 eV, its largest part from the wide broadening with which the cycles were run."], "on_the_method": {"caveats": ["The numerical error is about ±0.20 eV, its largest part from the wide broadening with which the cycles were run."], "uncertainty_of_the_calculation": {"band gap": "0.2 eV"}}}, "run_times": {"this_calculation": ["Our DFT code, G₀W₀@r²SCAN quasiparticle energies with their ground state, 3 runs (16 atoms): from 22 s (3 k-points, 994 bands, 100 eV screening cutoff) to 44 s (9 k-points, 994 bands, 100 eV screening cutoff) on 4 vCPUs (AMD EPYC), summing to 1.8 min.", "Our DFT code, G₀W₀@r²SCAN quasiparticle energies with their ground state, 2 runs (16 atoms): 19 s (15 k-points, 994 bands, 100 eV screening cutoff) and 21 s (3 k-points, 2,024 bands, 165 eV screening cutoff) on 16 vCPUs.", "Our DFT code, G₀W₀@r²SCAN quasiparticle energies with their ground state (16 atoms, 3 k-points, 3,931 bands, 260 eV screening cutoff): 57 s on 60 vCPUs (AMD EPYC).", "Our DFT code, r²SCAN+rVV10 single point with band energies (16 atoms, 32 k-points, bands at 5 k-points): 10 s on 4 vCPUs (AMD EPYC)."]}}